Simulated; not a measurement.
{"title": "HF replacing NH₂ on (*N)₃Si(NH₂), on amorphous Si₃N₄ with 4.3 NH₂ and 4.3 NH per nm², at site 1", "sort": "exchange of an end group", "process": "chemical etching, by neutral molecules or atoms in a vacuum, with no ions, light or solvent", "equation": "(*N)₃Si(NH₂) + HF(g) → (*N)₃SiF + NH₃(g)", "notation": "A star marks an atom that is bound to the rest of the solid, a dot a dangling bond, and (g) one molecule or atom in the gas.", "surface": "amorphous Si₃N₄ with 4.3 NH₂ and 4.3 NH per nm². The values are those of this slab's site 1 alone, and a glass's other sites can differ widely, even with the same formula.", "molecules": ["HF, hydrogen fluoride"], "series": [{"series": "A molecule breaks one of a surface atom's bonds (the proton's relay: none; the surface: amorphous Si₃N₄ with 4.3 NH₂ and 4.3 NH per nm²; the site: 1; the bond: to NH₂; the atom's end groups: (NH₂); the atom's bonds to the solid: 3)", "what_changes": "the etchant", "here": "HF"}, {"series": "A molecule breaks one of a surface atom's bonds (the etchant: HF; the surface: amorphous Si₃N₄ with 4.3 NH₂ and 4.3 NH per nm²; the site: 1; the bond: to NH₂; the atom's end groups: (NH₂); the atom's bonds to the solid: 3)", "what_changes": "the proton's relay", "here": "none"}, {"series": "A molecule breaks one of a surface atom's bonds (the etchant: HF; the proton's relay: none; the atom's end groups: (NH₂); the atom's bonds to the solid: 3; the kind of bond: an end group's)", "what_changes": "the surface and its site", "here": "amorphous Si₃N₄ with 4.3 NH₂ and 4.3 NH per nm²; site 1; (*N)₃Si(NH₂); bond to NH₂"}], "method": {"slab": "The slab was cut from a glass that learned NEP potentials quenched from the melt, and that r²SCAN+rVV10 relaxed to zero stress. Its lower part is held, and the cut bonds there are capped with H. The learned PET-MAD-S 1.6 annealed both the glass and the slab's top, and r²SCAN+rVV10 then chose among several forms. For this record DFT relaxed all but the 39 held atoms of the slab's 105 (Si₃₁N₄₆H₂₈), in a periodic cell of 10.73 by 10.87 Å at 87° (1.16 nm²) that is 25 Å high. The cell's sides and the held atoms' places were set beforehand, with our DFT code, another plane-wave PAW code.", "dft": "Plane-wave PAW DFT in VASP 6.6.1, with a cutoff of 500 eV, the Γ point alone, Gaussian smearing of 0.01 eV and a dipole correction. Each gas is one molecule in a box, at the same cutoff. The PAW datasets are VASP's F_GW_new, H_GW, N_GW_new and Si, whose projectors are applied in real space on slabs. Structures were converged on r²SCAN+rVV10's own forces, to 0.03 eV/Å unless a doubt says otherwise, by our optimiser, in which a learned potential only chooses the next point. Each energy is then a single point from a fresh start, with its total moment held at a whole number. Where a closed shell on a slab had orbitals that polarise easily, or a narrow gap, a start with opposed moments was tried too, and a triplet if that won, if the gap was narrow or, in r²SCAN+rVV10, if one atom had filled and empty levels close together. A molecule with a small gap was tried at other total moments. Other methods began from r²SCAN+rVV10's moments, and on a slab kept an open shell's total. The lowest state is given, and that search can miss a lower one. The values in HSE06-D3(BJ), rev-vdW-DF2 and RPBE are such single points on r²SCAN+rVV10's structures, and not those methods' own minima or saddles. RPBE has no dispersion term, so can put a state that dispersion binds, as it does a large adsorbed molecule, far too high. Short launches in RPBE start each run, seed its spins, and print the charges of r²SCAN+rVV10's orbitals, which they then hold still. Their energies and forces, of which VASP can warn, aren't used. HSE06's exact exchange is on VASP's coarser grid (PRECFOCK = Fast), which by an estimate puts about 1% of such cases off by 0.02 to 0.05 eV, or over 10% of a small value.", "search": "Paths were searched with the potential PET-MAD (PET-MAD-S 1.6, learned from r²SCAN without spin), with D3(BJ) added. From 1 choice of reacting atoms it relaxed 179 poses with the bonds half made, tried to climb from 26 of them to saddles, and drove the bonds from 16 other starts, and found 29 paths, repeats included. 3 of the lowest paths were then tried in DFT. The record gives one that runs downhill from the gas if there is one, and otherwise the lowest, preferring those without side reactions. Each saddle has a negative curvature in DFT, and was followed down on both sides. A lower path, or another reaction altogether, may exist. Any barrier between the gas and the path's start wasn't searched for in DFT. Beside those counts, a second search from 40 new starts, with another learned potential, offered DFT one further path. The lowest product was also sought by a second search, from new starts. Adsorbed forms were then sought again, by 114 relaxations on PET-MAD, this time also keeping those in which a proton passes to a base. Some began on the nearby NH₂ groups, which was only tried for hydrogen halides. DFT relaxed 3 of the new forms.", "zero_point_terms": "They are harmonic, from the vibrations of 9 atoms at and around the reacting bonds, with all the others held. DFT's are from central differences of 0.03 Å, which soften the turning of an X–H, so that a free H₂'s or HF's reads up to about 200i cm⁻¹. "}, "known_errors": ["Where 17 saddles from the same search were set against experiments, mostly for small molecules on silicon and metals, r²SCAN+rVV10's energy from the gas was off by 0.38 eV on average (70% of their mean size), and too low in 16. Against seven measured activation energies of eliminations from silanes, halodisilanes and germanes in the gas, r²SCAN+rVV10 with zero-point terms was off by 0.18 eV on average (8%), and missed our mark on the changes between like reactions (0.28 eV off, or about 100% of their mean size). On those molecules ωB97M-V (7%) and CCSD(T) (5%) met our marks. The highest step of one atom's removal didn't predict the measured activation energies of eight whole etches of Si and SiO₂, and missed our mark. Three of those, all by halogens or their atoms, had a stage for which no path to a stable product was found, and the other five were off by 0.8 eV on average (about 80%). These checks, and any counts of repeated searches, are from calculations in our DFT code, another code. The quickest 26 of 28 steps that were searched afresh in both codes had the same sort of outcome, though in one a search found only a part of the path. Their r²SCAN+rVV10 barriers and other energies differed by a mean 0.018 eV (under 2%), and by at most 0.05 eV but for two reaction energies (0.13 and 0.28 eV), whose searches probably found different products. The other 2 weren't compared.", "In a random 44 steps with a whole barrier, a harder search from another seed moved that by a mean 0.04 eV (3%), and lowered no highest saddle by over 0.05 eV, but in two it found only a barrier 0.3 or 0.5 eV (5 or 48%) higher. Of eight with a partial or stray path, it lowered one by 1.05 eV (75% of those barriers' mean). Of 11 with no barrier, it gave a saddle in one. ", "Energies are electronic ones, extrapolated to no smearing, with no zero-point, thermal or entropy terms and no spin–orbit coupling. They hold for this slab and coverage, and the slab's size wasn't varied for this case.", "A lower adsorbed form may still lie nearby. "], "doubts": ["This is one patch of 1.2 nm² of one glass, whose sites differ from each other and from other patches'. Its top has tetrahedra that share an edge, which may be unusually reactive."], "reacting_bonds": {"mechanism_searched": "The reacting Si atom gains F, and the N atom from which it parts gains H.", "site_and_mechanism": "directly", "bonds_to_form": ["Si71–F106", "N103–H107"], "bonds_to_break": ["F106–H107", "Si71–N103"]}, "outcome": "Two saddles were found on the path.", "values": [{"quantity": "barrier", "definition": "The energy of saddle 1 less that of the adsorbed complex. It's the path's largest rise from a minimum to a later saddle. The path itself starts 0.15 eV above the latter, and no barrier between those two was calculated.", "eV": {"r²SCAN+rVV10": 1.12, "HSE06-D3(BJ)": 1.14, "rev-vdW-DF2": 1.03, "RPBE": 1.11}, "agreement": "The slab's 3 methods with dispersion span 0.11 eV, or 10% of r²SCAN+rVV10's value.", "zero_point_term_to_add_eV": {"r²SCAN+rVV10": 0.05}}, {"quantity": "saddle's energy from the gas", "definition": "The energy of saddle 1 less that of the reactants apart. It's negative where the saddle lies below the gas's level.", "eV": {"r²SCAN+rVV10": 0.11, "HSE06-D3(BJ)": 0.21, "rev-vdW-DF2": 0.05, "RPBE": 0.47}, "agreement": "The slab's 3 methods with dispersion agree on the sign, and span 0.16 eV, or 145% of r²SCAN+rVV10's value. RPBE, without dispersion, has the same sign as r²SCAN+rVV10.", "zero_point_term_to_add_eV": {"r²SCAN+rVV10": 0.11}}, {"quantity": "reverse barrier", "definition": "The energy of saddle 1 less that of the path's end. It's the largest such rise on the way back from the path's end.", "eV": {"r²SCAN+rVV10": 1.69, "HSE06-D3(BJ)": 1.7, "rev-vdW-DF2": 1.52, "RPBE": 1.7}, "agreement": "The slab's 3 methods with dispersion span 0.18 eV, or 11% of r²SCAN+rVV10's value.", "zero_point_term_to_add_eV": {"r²SCAN+rVV10": 0.0}}, {"quantity": "adsorption energy", "definition": "The energy of the adsorbed complex less that of the reactants apart. It's negative where the gas binds, before it reacts. Only places near the reacting sites were searched.", "eV": {"r²SCAN+rVV10": -1.01, "HSE06-D3(BJ)": -0.94, "rev-vdW-DF2": -0.97, "RPBE": -0.64}, "agreement": "The slab's 3 methods with dispersion agree on the sign, and span 0.07 eV, or 7% of r²SCAN+rVV10's value. RPBE, without dispersion, has the same sign as r²SCAN+rVV10.", "zero_point_term_to_add_eV": {"r²SCAN+rVV10": 0.07}}, {"quantity": "reaction energy", "definition": "The energy of the products apart less that of the reactants apart. It's negative where the step releases energy. The surface after was relaxed from this path's end, and may not be in its lowest form.", "eV": {"r²SCAN+rVV10": -1.07, "HSE06-D3(BJ)": -0.96, "rev-vdW-DF2": -1.0, "RPBE": -1.15}, "agreement": "The slab's 3 methods with dispersion agree on the sign, and span 0.11 eV, or 10% of r²SCAN+rVV10's value. RPBE, without dispersion, has the same sign as r²SCAN+rVV10.", "zero_point_term_to_add_eV": {"r²SCAN+rVV10": 0.04}}, {"quantity": "reaction energy before anything leaves", "definition": "The energy of the path's end less that of the reactants apart.", "eV": {"r²SCAN+rVV10": -1.58, "HSE06-D3(BJ)": -1.49, "rev-vdW-DF2": -1.47, "RPBE": -1.23}, "agreement": "The slab's 3 methods with dispersion agree on the sign, and span 0.11 eV, or 7% of r²SCAN+rVV10's value. RPBE, without dispersion, has the same sign as r²SCAN+rVV10.", "zero_point_term_to_add_eV": {"r²SCAN+rVV10": 0.11}}, {"quantity": "desorption energy of what leaves", "definition": "The energy of the products apart less that of the path's end. It includes the surface's relaxation afterwards, and no barrier to it was searched for.", "eV": {"r²SCAN+rVV10": 0.51, "HSE06-D3(BJ)": 0.53, "rev-vdW-DF2": 0.47, "RPBE": 0.07}, "agreement": "The slab's 3 methods with dispersion agree on the sign, and span 0.06 eV, or 12% of r²SCAN+rVV10's value. RPBE, without dispersion, has the same sign as r²SCAN+rVV10.", "zero_point_term_to_add_eV": {"r²SCAN+rVV10": -0.07}}], "rate_constants": {"about": "log₁₀ of rates in s⁻¹ over one saddle at one site, by harmonic transition-state theory. Each takes its method's energies, and r²SCAN+rVV10's quantum vibrations of the atoms that the zero-point terms cover, with those under 50 cm⁻¹ raised to that. The spread is that of the methods with dispersion. It isn't the whole error, since tunnelling, other paths, anharmonic motion and the other atoms' entropy are left out. None is given where a barrier is too low for the theory, or from a molecule that the method binds by under 3kT. They haven't been checked against measurements, and aren't rates of growth or etching.", "tables": [{"of": "From the gas over saddle 1. It's for a free site and an ideal gas at 1 Torr, and holds while adsorbed molecules mostly desorb again. None is given where they would mostly fill the site.", "rates": [{"celsius": 250, "log10_per_second": {"r²SCAN+rVV10": 0.5, "HSE06-D3(BJ)": -0.4, "rev-vdW-DF2": 1.0, "RPBE": -3.0}, "spread_in_decades": 1.4}, {"celsius": 600, "log10_per_second": {"r²SCAN+rVV10": 1.2, "HSE06-D3(BJ)": 0.7, "rev-vdW-DF2": 1.5, "RPBE": -0.9}, "spread_in_decades": 0.8}]}, {"of": "From the adsorbed complex over saddle 1. The molecule can desorb instead, so this doesn't rank gases by how readily they react.", "rates": [{"celsius": 25, "log10_per_second": {"r²SCAN+rVV10": -7.4, "HSE06-D3(BJ)": -7.8, "rev-vdW-DF2": -5.8, "RPBE": -7.2}, "spread_in_decades": 2.0}, {"celsius": 250, "log10_per_second": {"r²SCAN+rVV10": 1.1, "HSE06-D3(BJ)": 0.9, "rev-vdW-DF2": 2.0, "RPBE": 1.2}, "spread_in_decades": 1.1}, {"celsius": 600, "log10_per_second": {"r²SCAN+rVV10": 5.6, "HSE06-D3(BJ)": 5.4, "rev-vdW-DF2": 6.1, "RPBE": 5.6}, "spread_in_decades": 0.7}]}, {"of": "Backwards from the path's end over saddle 1. The molecule can desorb instead, so this doesn't rank gases by how readily they react.", "rates": [{"celsius": 25, "log10_per_second": {"r²SCAN+rVV10": -16.6, "HSE06-D3(BJ)": -16.8, "rev-vdW-DF2": -13.8, "RPBE": null}, "spread_in_decades": 3.0}, {"celsius": 250, "log10_per_second": {"r²SCAN+rVV10": -4.5, "HSE06-D3(BJ)": -4.6, "rev-vdW-DF2": -2.9, "RPBE": null}, "spread_in_decades": 1.7}, {"celsius": 600, "log10_per_second": {"r²SCAN+rVV10": 1.9, "HSE06-D3(BJ)": 1.8, "rev-vdW-DF2": 2.8, "RPBE": null}, "spread_in_decades": 1.0}]}]}, "notes": ["A separate search over sites and conformers found no product of this equation alone that lies more than 0.05 eV below this path's."], "states": {"about": "All of these are r²SCAN+rVV10's, unless a key names another method. An atom's number is its place in the cell, and a bonded neighbour is any atom within about 1.3 times the sum of the covalent radii, which at a saddle can be a mere contact. Energies count from the surface before the step, with any arriving gas far away. An imaginary wavenumber is from DFT's curvature along a direction that the optimiser's model gave, so its size is roughly a lower limit. Stiff vibrations are the harmonic ones above 1300 cm⁻¹, of the atoms around the reacting bonds alone. A slab's gap and edges are those of the whole thin slab at its k-points, surface states and underside included, so they aren't the material's own. Where a molecule has no bound empty level, its LUMO is a state of its box. The dipole is the whole cell's, and is positive where its positive end is on top. Bader's charges are from VASP's smooth valence density, in basins that critic2 found, and in tests lay up to 0.23 e from those of our DFT code (about 6% of Si's, and 10% of H's). ", "in_order": [{"state": "the surface before the step", "is": "a minimum", "lengths_Å": {"Si71–N103": 1.73}, "stiff_vibrations_per_cm": [1571, 3479, 3559], "bonded_neighbours_Å": {"Si71": "N66 1.73, N103 1.73, N70 1.79, N58 1.79", "N103": "H105 1.01, H104 1.01, Si71 1.73"}, "bader_charges_e": {"Si71": 3.06, "N103": -1.63}, "gap_eV": {"r²SCAN+rVV10": 3.74, "HSE06-D3(BJ)": 4.34}, "band_edges_from_the_vacuum_eV": {"r²SCAN+rVV10": {"highest_filled": -4.52, "lowest_empty": -0.78}, "HSE06-D3(BJ)": {"highest_filled": -5.17, "lowest_empty": -0.83}}, "dipole_e_Å": 0.48}, {"state": "the arriving gas", "is": "a molecule of HF", "lengths_Å": {"F106–H107": 0.92}, "stiff_vibrations_per_cm": [4055], "bonded_neighbours_Å": {"F106": "H107 0.92", "H107": "F106 0.92"}, "bader_charges_e": {"F106": -0.77, "H107": 0.77}, "homo_lumo_gap_eV": {"r²SCAN+rVV10": 9.72, "HSE06-D3(BJ)": 10.73}}, {"state": "the adsorbed complex", "is": "a minimum off the path, the lowest that was found with the gas whole, which may lie at another site", "energy_eV": -1.01, "lengths_Å": {"F106–H107": 1.01, "H107–N97": 1.52, "H107–Si63": 2.65}, "stiff_vibrations_per_cm": [1571, 2336, 3475, 3556], "bonded_neighbours_Å": {"Si63": "N66 1.74, N53 1.74, N45 1.75, N97 1.77", "N97": "H98 1.02, H99 1.02, Si63 1.77", "F106": "H107 1.01", "H107": "F106 1.01"}, "bader_charges_e": {"Si63": 3.08, "N97": -1.58, "F106": -0.83, "H107": 0.72, "sum over the atoms from the gas": -0.12}, "gap_eV": {"r²SCAN+rVV10": 3.85, "HSE06-D3(BJ)": 4.54}, "dipole_e_Å": 0.29}, {"state": "the path's start", "is": "a minimum", "energy_eV": -0.86, "lengths_Å": {"Si71–F106": 3.4, "N103–H107": 1.59, "F106–H107": 0.99, "Si71–N103": 1.75}}, {"state": "saddle 1", "is": "a saddle", "energy_eV": 0.11, "lengths_Å": {"Si71–F106": 2.34, "N103–H107": 1.07, "F106–H107": 1.53, "Si71–N103": 1.84}, "angles_deg": {"H107–F106–Si71": 66, "N103–Si71–F106": 67, "F106–H107–N103": 129, "Si71–N103–H107": 96}, "imaginary_wavenumber_per_cm": 294, "stiff_vibrations_per_cm": [1551, 1604, 2763, 3352, 3465], "bonded_neighbours_Å": {"Si71": "N66 1.72, N70 1.76, N103 1.84, N58 1.87", "N103": "H105 1.02, H104 1.03, H107 1.07, Si71 1.84", "F106": "none", "H107": "N103 1.07"}, "bader_charges_e": {"Si71": 3.05, "N103": -1.58, "F106": -0.83, "H107": 0.59}, "gap_eV": {"r²SCAN+rVV10": 3.8, "HSE06-D3(BJ)": 4.48}, "dipole_e_Å": 0.29}, {"state": "intermediate 1", "is": "a minimum", "energy_eV": -1.0, "lengths_Å": {"Si71–F106": 1.66, "N103–H107": 1.01, "F106–H107": 2.22, "Si71–N103": 2.07}}, {"state": "saddle 2", "is": "a saddle", "energy_eV": -0.9, "lengths_Å": {"Si71–F106": 1.62, "N103–H107": 1.01, "F106–H107": 2.43, "Si71–N103": 2.64}, "angles_deg": {"H107–F106–Si71": 99, "N103–Si71–F106": 68, "F106–H107–N103": 84, "Si71–N103–H107": 109}, "stiff_vibrations_per_cm": [1606, 1676, 3368, 3499, 3573], "bonded_neighbours_Å": {"Si71": "F106 1.62, N66 1.76, N70 1.79, N58 1.80", "N103": "H107 1.01, H105 1.02, H104 1.02", "F106": "Si71 1.62", "H107": "N103 1.01"}, "bader_charges_e": {"Si71": 3.1, "N103": -1.31, "F106": -0.87, "H107": 0.41}, "gap_eV": {"r²SCAN+rVV10": 3.82, "HSE06-D3(BJ)": 4.51}, "dipole_e_Å": 0.35}, {"state": "the path's end", "is": "a minimum", "energy_eV": -1.58, "lengths_Å": {"Si71–F106": 1.6, "N103–H107": 1.02, "F106–H107": 3.89, "Si71–N103": 3.92}, "stiff_vibrations_per_cm": [1644, 1677, 3348, 3488, 3549], "bonded_neighbours_Å": {"Si71": "F106 1.60, N66 1.73, N70 1.76, N58 1.78", "N103": "H107 1.02, H104 1.02, H105 1.02", "F106": "Si71 1.60", "H107": "N103 1.02"}, "bader_charges_e": {"Si71": 3.11, "N103": -1.28, "F106": -0.87, "H107": 0.39}, "gap_eV": {"r²SCAN+rVV10": 3.81, "HSE06-D3(BJ)": 4.46}, "dipole_e_Å": 0.38}, {"state": "the surface after the step", "is": "a minimum", "lengths_Å": {"Si71–F106": 1.6}, "bonded_neighbours_Å": {"Si71": "F106 1.60, N66 1.73, N70 1.76, N58 1.78", "F106": "Si71 1.60"}, "bader_charges_e": {"Si71": 3.11, "F106": -0.86}, "gap_eV": {"r²SCAN+rVV10": 3.88, "HSE06-D3(BJ)": 4.56}, "band_edges_from_the_vacuum_eV": {"r²SCAN+rVV10": {"highest_filled": -4.91, "lowest_empty": -1.03}, "HSE06-D3(BJ)": {"highest_filled": -5.57, "lowest_empty": -1.0}}, "dipole_e_Å": 0.23}, {"state": "the leaving gas", "is": "a molecule of NH₃", "lengths_Å": {"N103–H107": 1.01}, "stiff_vibrations_per_cm": [1660, 1664, 3447, 3569, 3570], "bonded_neighbours_Å": {"N103": "H104 1.01, H107 1.01, H105 1.01", "H107": "N103 1.01"}, "bader_charges_e": {"N103": -1.22, "H107": 0.41}, "homo_lumo_gap_eV": {"r²SCAN+rVV10": 6.21, "HSE06-D3(BJ)": 6.75}}]}, "structures": {"about": "Positions in Å of the reacting groups and the atoms that hold them, with the vacuum along +z. The minima and saddles are r²SCAN+rVV10's. The slab is periodic in its plane, so two bonded atoms may be printed a cell apart.", "the path's start": "N58 -0.24 1.35 12.29; N66 2.21 2.69 12.53; N70 2.35 -0.04 13.31; Si71 1.31 1.39 13.21; N103 1.10 1.74 14.92; H104 0.92 0.90 15.47; H105 0.42 2.45 15.16; F106 3.35 2.86 15.50; H107 2.50 2.38 15.30", "saddle 1": "N58 -0.24 1.36 12.28; N66 2.16 2.66 12.47; N70 2.37 -0.06 13.32; Si71 1.34 1.37 13.26; N103 0.49 1.17 14.88; H104 0.26 0.17 14.98; H105 -0.36 1.73 14.95; F106 2.57 2.25 15.04; H107 1.30 1.53 15.47", "saddle 2": "N58 -0.27 1.39 12.27; N66 2.18 2.65 12.50; N70 2.30 -0.03 13.37; Si71 1.23 1.40 13.27; N103 -0.49 0.19 14.88; H104 -0.32 -0.81 15.03; H105 -1.38 0.28 14.40; F106 1.05 2.19 14.67; H107 -0.52 0.69 15.76", "the path's end": "N58 -0.24 1.35 12.26; N66 2.22 2.70 12.58; N70 2.33 -0.02 13.31; Si71 1.28 1.39 13.18; N103 -1.65 0.04 15.42; H104 -0.97 0.74 15.72; H105 -1.08 -0.68 14.96; F106 0.83 1.73 14.69; H107 -2.03 -0.37 16.26"}, "run_times": ["search for the step's paths with the learned potential PET-MAD and D3(BJ) (107 atoms): 4,925 s on 16 vCPUs (AMD EPYC).", "starts for a second search with the learned potential PET-MAD and D3(BJ) (107 atoms): 619 s on 8 vCPUs (AMD EPYC).", "searches for saddles and their ends with a learned potential, and not DFT (107 atoms): 72 s on one shared H100.", "single points on a second search's paths with the learned potential PET-MAD and D3(BJ) (107 atoms): 112 s on 4 vCPUs (Intel Xeon).", "r²SCAN+rVV10 relaxation in VASP, with the learned potential PET-MAD choosing the steps, 13 runs (103 to 107 atoms): 168 to 1,649 s each on 32 vCPUs (AMD EPYC, Intel Xeon).", "r²SCAN+rVV10 single point in VASP, after a rough start in RPBE, 18 runs (103 to 107 atoms): 155 to 507 s each on 32 vCPUs (AMD EPYC, Intel Xeon).", "r²SCAN+rVV10 relaxation of a molecule in VASP, with the learned potential PET-MAD choosing the steps, 3 runs (2 to 4 atoms): 71 to 112 s each on 8 vCPUs (AMD EPYC).", "r²SCAN+rVV10 single point of a molecule in VASP, after a rough start in RPBE, 3 runs (2 to 4 atoms): 90 to 98 s each on 8 vCPUs (AMD EPYC, Intel Xeon).", "r²SCAN+rVV10 search for saddles and their ends in VASP, with the learned potential PET-MAD choosing the steps (107 atoms): 4,306 s on 32 vCPUs (AMD EPYC).", "search for the lowest product with the learned potential PET-MAD and D3(BJ) (107 atoms): 668 s on 16 vCPUs (AMD EPYC).", "first guesses at the step's saddles with the learned potential PET-MAD and D3(BJ) (107 atoms): 478 s on 16 vCPUs (AMD EPYC).", "relaxations with a learned potential, and not DFT (103 atoms): 26 s on one shared H100.", "checks of the proposed structures with the learned potential PET-MAD and D3(BJ) (107 atoms): 70 s on 8 vCPUs (AMD EPYC).", "rev-vdW-DF2 single point of a molecule in VASP, after a rough start in RPBE, 2 runs (2 to 4 atoms): 34 to 40 s each on 8 vCPUs (AMD EPYC, Intel Xeon).", "RPBE single point of a molecule in VASP, after a rough start in RPBE, 2 runs (2 to 4 atoms): 20 s each on 8 vCPUs (AMD EPYC, Intel Xeon).", "HSE06-D3(BJ) single point of a molecule in VASP, after a rough start in RPBE, 2 runs (2 to 4 atoms): 30 to 34 s each on 8 vCPUs (AMD EPYC).", "rev-vdW-DF2 single point in VASP, after a rough start in RPBE, 6 runs (103 to 107 atoms): 101 to 821 s each on 16 vCPUs (AMD EPYC, Intel Xeon).", "RPBE single point in VASP, after a rough start in RPBE, 6 runs (103 to 107 atoms): 88 to 189 s each on 16 vCPUs (AMD EPYC, Intel Xeon).", "HSE06-D3(BJ) single point in VASP, after a rough start in RPBE, 6 runs (103 to 107 atoms): 162 to 290 s each on 32 vCPUs (AMD EPYC, Intel Xeon).", "r²SCAN+rVV10 force constants by finite differences in VASP, 6 runs (103 to 107 atoms): 1,702 to 2,845 s each on 32 vCPUs (AMD EPYC, Intel Xeon).", "r²SCAN+rVV10 force constants by finite differences in VASP, 2 runs (2 to 4 atoms): 263 to 671 s each on 8 vCPUs (AMD EPYC).", "search for adsorbed complexes with the learned potential PET-MAD and D3(BJ) (107 atoms): 663 s on 16 vCPUs (Intel Xeon)."]}